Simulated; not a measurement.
{"formula": "WOF4", "space_group": "P-1", "property": "relaxed structure and ground state", "method": {"name": "rVV10", "program": "VASP 6.6.1", "in_general": "The crystal is relaxed with density functional theory in VASP, a plane-wave PAW code, using rVV10, a nonlocal van der Waals functional, with spin. DFT starts from a learned potential's guess (PET-MAD or PET-OMat) where that lies near the starting structure, and from the starting structure too where the guess goes far. A few collinear magnetic orders are tried wherever a moment survives, and the relaxation keeps the starting symmetry unless such an order lowers it. All this is at 0 K, for perfectly ordered crystals, without zero-point energy, spin–orbit coupling or a Hubbard U. VASP gives the energies, forces and stresses, and our own optimiser moves the atoms and the cell, with the stress corrected for the finite cutoff.", "caveats": ["The real crystal has rings of four W joined through F, with O and F mixed on outer sites. This is an ordered model of it, in P-1."]}, "values": {"volume_Å3_per_atom": 14.2, "density_g_per_cm3": 5.38, "formation_energy_eV_per_atom": -2.696, "band_gap_eV": 4.2, "least_direct_gap_eV": 4.2, "magnetic_order": "none"}, "structure": {"cell": {"a": 5.007, "b": 8.613, "c": 8.639, "alpha": 112.69, "beta": 94.16, "gamma": 94.3}, "sites": [["W", "2i", 0.0202, 0.1971, 0.2752], ["W", "2i", 0.2728, 0.7198, 0.2437], ["O", "2i", 0.1351, 0.1706, 0.0874], ["O", "2i", 0.3809, 0.5298, 0.2175], ["F", "2i", 0.0888, 0.3477, 0.85], ["F", "2i", 0.1167, 0.5948, 0.67], ["F", "2i", 0.1307, 0.7747, 0.462], ["F", "2i", 0.1156, 0.9869, 0.2916], ["F", "2i", 0.3293, 0.304, 0.4266], ["F", "2i", 0.3309, 0.9136, 0.794], ["F", "2i", 0.3589, 0.741, 0.0461], ["F", "2i", 0.4251, 0.1299, 0.6335]], "relaxed_in": "rVV10", "starting_structure": "a guess, made by exchanging O and F in an entry of the Crystallography Open Database", "before_relaxation": {"space_group": "P-1", "cell": {"a": 5.15, "b": 8.676, "c": 8.676, "alpha": 112.42, "beta": 93, "gamma": 93}, "sites": [["W", "2i", 0, 0.2059, 0.2941], ["W", "2i", 0.2649, 0.7368, 0.2368], ["O", "2i", 0.1081, 0.1684, 0.1078], ["O", "2i", 0.3448, 0.5554, 0.228], ["F", "2i", 0.0782, 0.3331, 0.8331], ["F", "2i", 0.1081, 0.6078, 0.6684], ["F", "2i", 0.1285, 0.7816, 0.4734], ["F", "2i", 0.1285, 0.9734, 0.2816], ["F", "2i", 0.3103, 0.2844, 0.4224], ["F", "2i", 0.3103, 0.9224, 0.7844], ["F", "2i", 0.3448, 0.728, 0.0554], ["F", "2i", 0.4419, 0.1355, 0.6355]]}}, "notes_on_the_results": {"notes": ["Relaxed WOF₄: space group P-1, 24 atoms in the primitive cell, 14.20 Å³ per atom, 5.38 g/cm³", "Neighbours: W1 and W2 have 1 O at 1.70 Å and 5 F (4 at 1.86 to 1.96 and 1 at 2.37 to 2.38 Å) [WOF₅ octahedron, uneven bonds, angles 78 to 102°]. O1 and O2 have 1 W at 1.70 Å. F1, F2, F5, F6, F7 and F8 have 1 W at 1.86 to 1.88 Å. F3 and F4 have 2 W (1 at 1.96 and 1 at 2.37 to 2.38 Å) (165 to 172° apart).", "The strongest bonds, judged by their lengths, form separate W₄O₄F₁₆ groups, and the shortest contact between those is F–F at 2.72 Å.", "DFT ends in this structure both from the starting structure and from a learned potential's guess.", "Formation energy: −2.696 eV per atom, from bcc W (space group Im-3m), O₂ molecules and F₂ molecules.", "Magnetism: no moments survive from a start with parallel spins.", "Band gap (rVV10): 4.20 eV, direct, at a point near k = (0.44, −0.48, 0.35). The valence bands are as high at the zone-boundary point k = (0.5, −0.5, 0.5), to within 0.01 eV. Here k is in the reciprocal axes of the conventional cell."]}, "run_times": {"this_calculation": ["The learned potential PET-MAD, first guess at the structure, which DFT may not use (24 atoms): 15 s on 4 vCPUs (AMD EPYC).", "VASP, rVV10 single point, 2 runs (24 atoms, 16 k-points, spin-polarised, light settings): 2.7 to 4.0 min each on 32 vCPUs.", "The learned potential PET-OMat, finite-difference Hessian to precondition DFT's relaxation, 3 runs (24 atoms): 12 to 13 s each on 4 vCPUs (AMD EPYC), summing to 38 s.", "VASP, rVV10 relaxation, 3 runs (24 atoms): from 11 min (16 k-points, 7 steps) to 15 min (72 k-points, 3 steps) on 32 vCPUs, summing to 41 min.", "VASP, rVV10 single point with band energies (24 atoms, 36 k-points, bands at 168 k-points): 12 min on 32 vCPUs (Intel Xeon).", "Together these used 32 vCPU-hours."]}}